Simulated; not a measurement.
{"formula": "LaRh3B2", "space_group": "P6/mmm", "property": "orbital make-up of the electronic states", "method": {"name": "r²SCAN, with Löwdin's projections of the states", "program": "our DFT code", "known_error": "In our tests on 61 crystals, our DFT code and VASP agreed within 0.05 eV on a centre and 1 point on a share nine times in ten, but another choice of orbitals often changes a share by 10 to 60% of itself, and typically moves a centre by 0.1 eV, or by 0.3 for an early metal's d and 0.7 for a metal's p."}, "notes": ["Our DFT code projects the states on free atoms' orbitals, made orthogonal by Löwdin's method, and our own script averages over energy, so counts and shares are approximate.", "A shell's centre is the mean energy of the middle 80% of its filled states, over all its element's atoms, and its marks are the means around their 10% and 90% points. Its count includes its share of the bonds, so a formally empty shell has one too.", "Energies are from the Fermi level, and states are counted down to −12 eV, or −17 for La 5d and B 2p. A shell may have gaps between its marks, so its centre is a mean and needn't be a level. Weight in a distant band can pull a mark far out, and the centre too.", "Densities of states are of both spins, and are converged to about 5%, except beside narrow peaks and in dips. Those at the Fermi level are averaged over about 0.1 eV, so beside a steep edge they take in its tail.", "The rest of the states lies in shells that aren't named, such as most elements' outer s, or in no orbital, as between the atoms. Most metals' empty p shells aren't projected on, so their neighbours' counts and shares take in part of that weight.", "The d shell of La is wide enough to take in part of the neighbours' states, so its weight in the filled states and at the Fermi level can be too high.", "The f shell of La is empty in the free atom, so its count is mixed in from other states, and its weight in the filled states and at the Fermi level depends much on the projection."], "values": {"filled_shells": {"La 5d": {"electrons_per_atom": 2.1, "centre_eV": -3.23, "lower_mark_eV": -7.3, "upper_mark_eV": -0.6}, "La 4f": {"electrons_per_atom": 0.3, "centre_eV": -2.3, "lower_mark_eV": -4.8, "upper_mark_eV": -0.5}, "Rh 4d": {"electrons_per_atom": 8.1, "centre_eV": -3.21, "lower_mark_eV": -5.9, "upper_mark_eV": -1.4}, "B 2p": {"electrons_per_atom": 2.4, "centre_eV": -4.11, "lower_mark_eV": -6.4, "upper_mark_eV": -1.1}}, "states_at_the_fermi_level_per_eV_per_atom": 0.49, "mean_states_per_eV_per_atom_in_ranges_from_the_fermi_level": {"−1.5 to 0 eV": 0.45, "−0.3 to 0 eV": 0.51, "0 to 0.3 eV": 0.42, "0 to 1.5 eV": 0.41}, "shares_at_the_fermi_level_percent": {"Rh 4d": 49, "B 2p": 25, "La 5d": 12, "La 4f": 3, "the rest": 11}, "states_at_the_fermi_level_per_eV_per_atom_of_its_element": {"La 5d": 0.34, "La 4f": 0.093, "Rh 4d": 0.48, "B 2p": 0.37}}, "structure": {"cell": {"a": 5.496, "c": 3.128}, "sites": [["La", "1a", 0, 0, 0], ["Rh", "3g", 0.5, 0, 0.5], ["B", "2c", "1/3", "2/3", 0]], "relaxed_in": "r²SCAN", "starting_structure": "a measured one from the Crystallography Open Database"}, "ground_state": {"method": "r²SCAN", "program": "our DFT code", "energy_above_hull_meV_per_atom": 20, "magnetic_order": "none"}, "notes_on_the_results": {"notes": ["Within 1.5 eV of the Fermi level the density of states, per eV and atom and averaged over about 0.1 eV, is highest (1.00) at the lower end of that range. Within 1.5 eV of the Fermi level it is lowest (0.29) at −0.70 eV."]}, "run_times": {"this_property": ["Our DFT code, r²SCAN single point with density of states (6 atoms, 704 k-points, 4,116-point k-mesh for the density of states): 17 s on 4 vCPUs (AMD EPYC)."]}}